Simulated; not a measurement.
{"formula": "K3Nb3O6(BO3)2", "space_group": "P-62m", "property": "spin–orbit splittings at the band edges", "method": {"name": "r²SCAN with spin–orbit coupling", "program": "dft", "known_error": "In our tests on 11 semiconductors with no atom heavier than tellurium, r²SCAN's split-off energies were typically 5% under the measured ones (in Carrier and Wei, arXiv:cond-mat/0403409), while its gaps are usually too narrow, and its spin splittings have had only one test against measurement (Sakano et al., arXiv:1205.3005)."}, "notes": ["The bands, and so the gap, were made self-consistent with spin–orbit coupling, with no atom moved.", "The remaining notes are on the crystal's structure and ground state.", "A measured crystal that otherwise matches it is reported with a distortion to a lower symmetry, which the calculated one lacks.", "The gap in r²SCAN is typically 20 to 30% too narrow, by our tests."], "structure": {"cell": {"a": 8.826, "c": 3.9}, "sites": [["K", "3f", 0.4048, 0, 0], ["Nb", "3g", 0.7539, 0, 0.5], ["B", "2d", "1/3", "2/3", 0.5], ["O", "3f", 0.736, 0, 0], ["O", "3g", 0.1786, 0, 0.5], ["O", "6k", 0.1891, 0.6861, 0.5]], "relaxed_in": "r²SCAN", "starting_structure": "a calculated one from the Materials Project"}, "values": {"r²SCAN_gap_without_the_coupling_eV": 2.55, "r²SCAN_gap_with_the_coupling_eV": 2.54, "valence_top_at": "A", "conduction_bottom_at": "Γ", "valence_spin_splitting_meV": 0, "valence_spin_splitting_coefficient_α_eV_Å": "under 0.05", "conduction_spin_splitting_meV": 0, "conduction_spin_splitting_coefficient_α_eV_Å": "under 0.05"}, "ground_state": {"method": "r²SCAN", "program": "dft", "energy_above_hull_meV_per_atom": 0, "magnetic_order": "none"}, "notes_on_the_results": {"notes": ["Without the coupling, the valence edge at A has three levels within 28 meV. With it, the second pair of levels there lies 10 meV lower than the first, and the third 34 meV lower. The closest fit to one threefold level has a split-off energy of 14 meV. That doesn't count as a value, since unrelated levels can fit so small an energy by chance.", "Without the coupling, the conduction edge isn't a threefold level that lies clear of the other bands, so it gets no split-off energy.", "Spins at the valence edge: the band's two branches lie within 1 meV of each other. Near A they have no splitting that is linear in k, or one with a coefficient under 0.05 eV Å.", "Spins at the conduction edge: the band's two branches lie within 1 meV of each other. Near Γ they have no splitting that is linear in k, or one with a coefficient under 0.05 eV Å."]}, "run_times": {"this_property": ["r²SCAN+SOC single point with band energies (20 atoms, 54 k-points, with a search for the band edges over many further k-points): 37 s on 16 vCPUs (AMD EPYC)."]}}